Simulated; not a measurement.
{"formula": "CaLa2Ru", "space_group": "C2/m", "property": "plasma frequency and Fermi velocity", "method": {"name": "r²SCAN", "program": "The DFT code and BoltzTraP2 26.3.1", "known_error": "In our tests on 28 metals, its plasma frequencies missed the measured ones by 13% in the median and were mostly too high, most of all in the magnets Fe and FeSn, at 1.7 and 2.6 times the measured."}, "notes": ["BoltzTraP2 interpolated the bands from 4979 irreducible k-points. The sums over the Fermi surface are at 300 K, without spin–orbit coupling. The plasma frequency is Drude's, unscreened. All electrons are taken to have one mean free path λ, which isn't calculated. Correlations that make electrons heavier are left out.", "These are the figures of the magnetic order that is given, and can change much with that order."], "values": {"plasma_frequency_eV": 1.76, "rms_fermi_velocity_1e5_m_per_s": 2.48, "resistivity_times_mean_free_path_1e-16_ohm_m2": 42.7, "lowest_plasma_frequency_eV": 1.6, "highest_plasma_frequency_eV": 1.85, "resistivity_times_mean_free_path_along_best_axis_1e-16_ohm_m2": 39.5, "resistivity_times_mean_free_path_along_worst_axis_1e-16_ohm_m2": 50.7, "spin_polarisation_of_current_percent": -13}, "structure": {"cell": {"a": 12.965, "b": 3.978, "c": 10.011, "beta": 90.2}, "sites": [["Ca", "4i", 0.1462, 0, 0.4295], ["La", "4i", 0.1473, 0, 0.0832], ["La", "4i", 0.4056, 0, 0.2474], ["Ru", "4i", 0.2296, 0, 0.7834]], "relaxed_in": "r²SCAN", "starting_structure": "a calculated one from the Alexandria database"}, "ground_state": {"method": "r²SCAN", "program": "dft", "energy_above_hull_meV_per_atom": null, "magnetic_order": "ferrimagnetic", "kind_of_order_is_decided_in_this_method": false}, "notes_on_the_results": {"notes": ["The plasma frequency is 1.85 eV at 4° from [101], 1.82 along b and 1.60 at 11° from [10−1], with a root mean square of 1.76.", "The resistivity times λ is 50.7 × 10⁻¹⁶ Ω m² at 10° from [10−1] and 39.5 across that direction, with a harmonic mean of 42.7.", "The mean plasma frequency is 1.16 eV for the majority spin and 1.32 eV for the minority spin, which add in squares. In these sums the two spins have 0.25 and 0.37 states per eV and atom, with root-mean-square velocities of 2.59 and 2.41 × 10⁵ m/s. With one relaxation time, the current's spin polarisation is 13%, in favour of the minority spin.", "The remaining notes are on the crystal's structure and ground state.", "The magnetic order is undecided, since the lowest states are too close to rank with confidence. The spin density's absolute value adds up to 0.53 μB per formula unit, and the moments within atomic spheres, without their signs, to 0.03. Before it's relaxed, this state lies 1.6 meV per atom below the one without spin, and 1.7 on a finer k-mesh. DFT often gives a metal weak moments that the real one lacks, so this one's may not be real.", "The energy above the hull has no value, since the competing phases weren't searched for spins that no one atom holds, which could lower them too. The crystal's state without spin lies at least 34 meV per atom above the hull, by our list of measured and predicted phases in the same method, and perhaps much more."]}, "run_times": {"this_property": ["r²SCAN single point with band energies, 6 runs (8 atoms, 400 k-points, spin-polarised): from 4.2 min to 7.4 min (both of those: bands at 320 k-points) on 4 vCPUs (Intel Xeon), summing to 32 min.", "r²SCAN single point with band energies, 9 runs (8 atoms, 400 k-points, spin-polarised): from 1.8 min (bands at 614 k-points) to 16 min (bands at 830 k-points) on 16 vCPUs (Intel Xeon), summing to 37 min.", "BoltzTraP2, band interpolation and Boltzmann transport, 4 runs (8 atoms): from 4 s (11 bands, 239 irreducible k-points) to 19 s (12 bands, 1,700 irreducible k-points) on 4 vCPUs, summing to 37 s.", "BoltzTraP2, band interpolation and Boltzmann transport (8 atoms, 12 bands, 4,979 irreducible k-points): 58 s on 32 vCPUs (Intel Xeon).", "Together these used 13 vCPU-hours."]}}